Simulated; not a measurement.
{"material": "amorphous Si₈₆Ge₁₄ oxide", "nominal_atomic_percent": {"Ge": 4.67, "O": 66.67, "Si": 28.67}, "how_its_cells_were_made": "The learned potential PET-MAD-S 1.6 cooled 6 melts of about 100 atoms (starting temperature 4200 to 4500 K) at 92 to 99 K/ps, with its pressure corrected to DFT's, to 45% of their starting temperature, and then to 300 K in a few ps. VASP, in r²SCAN+rVV10 without spin, then relaxed each glass's atoms and volume at 0 K. Springs kept the hot anions from pairing. So fast a quench leaves more disorder than a real glass has, and the composition may really crystallise or unmix.", "cell": "Number 4 of 6. One cell's values scatter about the glass's.", "atoms_in_the_cell": {"Ge": 5, "O": 68, "Si": 29}, "structure": {"method": "A learned potential's quench, last relaxed in r²SCAN+rVV10 by our DFT code.", "cubic_cell_side_angstrom": 11.367, "positions_angstrom": {"Ge": [[9.94, 7.3, 4.23], [11.12, 11.11, 0.88], [3.53, 5.03, 9.27], [2.23, 1.11, 11.1], [5.47, 0.63, 5.91]], "O": [[10.78, 3.31, 0.53], [9.32, 6.05, 5.34], [10.61, 9.67, 0.04], [3.0, 0.13, 1.0], [0.27, 6.95, 4.16], [1.49, 10.31, 7.18], [10.67, 2.29, 2.94], [2.18, 1.02, 5.82], [7.17, 1.63, 10.42], [0.82, 10.95, 2.27], [2.32, 2.69, 0.45], [4.85, 6.27, 2.04], [9.65, 7.33, 2.5], [7.47, 3.68, 0.65], [7.4, 9.67, 10.65], [0.56, 0.65, 10.99], [6.28, 5.68, 7.58], [3.38, 6.03, 6.29], [9.3, 0.15, 4.01], [2.92, 1.11, 9.49], [4.87, 2.18, 0.14], [1.92, 5.17, 8.62], [5.01, 7.94, 7.21], [9.43, 8.45, 9.42], [3.3, 9.97, 8.96], [5.0, 8.43, 3.55], [9.64, 0.47, 1.39], [9.07, 3.34, 9.94], [2.75, 3.49, 5.3], [4.43, 6.53, 9.27], [5.27, 10.44, 5.16], [2.35, 7.89, 7.71], [6.64, 4.37, 2.94], [8.05, 2.1, 2.72], [8.04, 9.43, 1.78], [9.57, 8.91, 4.72], [10.9, 5.29, 9.95], [3.75, 4.6, 10.93], [7.14, 1.17, 5.78], [4.41, 3.91, 8.24], [8.27, 7.36, 0.16], [9.38, 10.68, 6.54], [10.86, 4.91, 7.3], [11.31, 4.42, 4.85], [6.91, 7.61, 9.17], [0.17, 10.77, 5.04], [6.72, 3.13, 7.23], [9.24, 4.41, 2.42], [2.47, 1.51, 3.3], [8.79, 1.55, 7.77], [9.01, 3.42, 5.93], [0.24, 3.14, 9.24], [4.18, 3.79, 2.05], [7.12, 7.19, 2.59], [3.19, 10.37, 3.42], [6.3, 0.01, 0.98], [10.11, 10.95, 9.07], [0.69, 9.1, 9.33], [4.77, 4.96, 4.38], [4.71, 0.5, 7.5], [5.63, 8.74, 1.05], [3.28, 8.65, 5.41], [4.57, 1.73, 4.92], [11.26, 1.01, 7.12], [2.32, 5.59, 3.94], [0.46, 4.77, 2.39], [5.19, 11.35, 10.02], [6.6, 4.13, 9.66]], "Si": [[10.56, 3.73, 10.38], [7.96, 2.33, 6.62], [8.01, 8.24, 10.17], [5.12, 4.86, 2.81], [0.38, 4.69, 8.65], [9.87, 0.37, 7.68], [0.74, 5.44, 3.84], [3.52, 7.62, 6.62], [2.38, 0.06, 2.51], [1.94, 9.32, 8.33], [9.42, 1.22, 2.81], [7.84, 3.63, 2.2], [6.01, 4.2, 8.16], [10.08, 4.68, 5.89], [5.69, 6.99, 8.34], [4.18, 9.52, 4.38], [3.32, 4.99, 5.05], [4.03, 0.05, 8.91], [6.81, 9.86, 0.78], [10.57, 9.55, 9.78], [2.98, 1.96, 4.79], [3.8, 3.33, 0.55], [8.34, 7.82, 1.73], [9.94, 10.45, 5.04], [7.58, 3.18, 10.5], [5.6, 7.67, 2.28], [0.94, 0.12, 6.27], [5.86, 0.96, 11.1], [10.67, 3.69, 2.09]]}}, "density": {"method": "The volume that VASP's r²SCAN+rVV10 gave after the learned potential's quench.", "known_error": "It was 4% from the measured density (root mean square) in 45 oxide glasses and dense films.", "g_per_cm3": 2.56}, "thermal_conductivity": {"method": "Calculated by the harmonic theory of Allen and Feldman, in r²SCAN+rVV10 without spin, by our plane-wave PAW DFT code. That relaxed the cell's atoms again at its volume, to 0.003 eV/Å, and found its force constants by perturbation theory, at 500 eV and Γ. They were interpolated to 4×4×4 wavevectors, with the long-ranged forces of the Born charges. A mode's diffusivity sums its couplings to the others by the heat flux, and we gave that sum's delta function a Gaussian's standard deviation of 1.5 meV, which is four spacings of the lower half of the modes. The modes have Bose–Einstein statistics, and the structure is frozen at every temperature. Anharmonicity, the long free paths of sound waves, any electrons' heat and a film's interfaces are left out.", "known_error": "It usually reads low, and it failed its check on films. For about 55 bulk oxide glasses at room temperature, it gave a median 0.8 of the measured value, and 0.65 to 1.1 for eight in ten. About a quarter of those were measured as diffusivities, which we multiplied by our own heat capacities. For 19 oxide and nitride films the median was 0.8 too, but that range was 0.5 to 1.6, and it predicted the changes between one laboratory's films no better than assuming none. In–Zn and In–Ga–Zn oxides read 0.45 to 0.75, and no oxide of Hf or Zr could be checked. Other temperatures are nearly unchecked, and the cold values can be much lower still, as Si₃N₄'s was at 100 K.", "at_300_k_w_per_m_k": 0.839, "along_x_y_and_z_at_300_k_w_per_m_k": [0.85, 0.798, 0.869], "by_temperature_w_per_m_k": {"100 K": 0.449, "150 K": 0.604, "200 K": 0.709, "250 K": 0.783, "300 K": 0.839, "400 K": 0.917, "500 K": 0.967, "600 K": 1.0}}, "dielectric_response": {"method": "Perturbation theory in r²SCAN+rVV10 by our DFT code, on a shifted 2×2×2 mesh, with the ions' part from the harmonic modes at Γ. One soft mode can dominate that part in a cell.", "known_error": "These weren't themselves checked against measurements. In 356 oxide cells both constants were a median 2% above those of a method in VASP, whose static constant erred by about 25% against measured oxides. That one was 1.6 to 1.8 times too high for five of nine films with much La or Zr, and only 0.4 to 0.6 of the four highest measured constants, those of Nb₂O₅, SrTa₂O₆, LaLuO₃ and a bismuth borate.", "electronic_dielectric_constant": 2.27, "static_dielectric_constant": 4.11, "mean_born_charges_e": {"Ge": 3.18, "O": -1.61, "Si": 3.21}}, "run_times": ["r²SCAN+rVV10 relaxation, perturbation theory with a field and Allen–Feldman sums in our DFT code (102 atoms): 535 s on 16 vCPUs (AMD EPYC)."]}